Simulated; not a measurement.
{"formula": "CaAg2O4", "space_group": "Pbcm", "property": "refractive index and optical absorption", "method": {"name": "r²SCAN by independent particles, moved to HSE06's gap, without excitons, local fields, phonons or spin–orbit coupling", "program": "dft", "known_error": "In our tests on 54 crystals with direct gaps over 1.2 eV, it missed the refractive index measured below the gap by 3% on average, while Abbe numbers were about a quarter too high, and absorption near the edge was often only half the measured."}, "notes": ["The onsets share the error of HSE06's gap. In our one test on a compound with trivalent Cu, Ag or Au, the mixed-valent AgO, HSE06's gap was a few tenths of an eV narrower than the measured one, though it often overstates other metals' gaps between d levels.", "The remaining notes are on the crystal's structure and ground state.", "In our tests on oxides and fluorides of Cu or Ag that is beyond divalent, the gap in r²SCAN was typically 45 to 65% narrower than HSE06's, which may itself be too wide."], "caution": "Some of these results are doubtful; see the notes after them.", "values": {"refractive_index_at_long_wavelengths": 2.63, "electronic_permittivity": 6.91, "refractive_index_at_589_nm": 3.0, "refractive_index_at_589_nm_by_polarisation": {"along a": 2.46, "along b": 3.14, "along c": 3.35}, "birefringence_at_long_wavelengths": 0.633, "birefringence_at_589_nm": 0.89, "abbe_number": null, "onset_of_direct_absorption_at_1_per_μm_eV": 2.43, "onset_above_band_gap_eV": 0.22, "onset_of_direct_absorption_at_10_per_μm_eV": 2.58, "direct_absorption_at_589_nm_per_μm": 0, "efficiency_of_an_ideal_solar_cell_0.5_μm_thick_by_direct_absorption_percent": 14.0}, "structure": {"cell": {"a": 3.419, "b": 10.872, "c": 9.808}, "sites": [["Ag", "8e", 0.1497, 0.1139, 0.0697], ["Ca", "4d", 0.3802, 0.8505, 0.25], ["O", "4c", 0.4857, 0.25, 0], ["O", "4d", 0.123, 0.2001, 0.25], ["O", "8e", 0.1366, 0.0432, 0.6181]], "relaxed_in": "r²SCAN", "starting_structure": "a calculated one from the Materials Project"}, "ground_state": {"method": "r²SCAN", "program": "dft", "energy_above_hull_meV_per_atom": 44, "magnetic_order": "none"}, "notes_on_the_results": {"notes": ["Every transition is moved up by 1.16 eV, which makes the least direct gap 2.29 eV, as in HSE06. The band gap in HSE06 is 2.21 eV, and without phonons nothing is absorbed between the two.", "The transition across r²SCAN's least direct gap, at Γ, is weak: its Kane energy 2|p|²/m is 0.09 eV, as a mean over polarisations (0.00 along a, 0.27 along b and 0.00 along c). The first transition at that point whose mean Kane energy is 1 eV or more lies 1.21 eV higher.", "Some polarisation reaches 1 per μm at 2.30 eV, and at 2.45 eV all of them do, a spread of 0.15 eV. By axis, it is first reached at 2.45 eV along a, 2.30 eV along b and 2.44 eV along c. In between, the strongest absorption falls back to 1.7 per μm, at 2.44 eV.", "Up to 9 eV, the mean ε₂, smoothed by 0.1 eV, has peaks of 12 at 3.7 eV and 14 at 4.5 eV.", "The mean index rises by 0.5897 from 656 to 486 nm, for an Abbe number of 3.4, which doesn't count, since the crystal absorbs at or near those wavelengths.", "Sunlight (AM1.5G) offers 10.4 mA/cm² above the band gap of 2.21 eV, of which a film 500 nm thick on a mirror, with no reflection at its front, absorbs 8.0 by direct transitions. With only the radiative loss of a perfect absorber with that gap, a film's efficiency would be 14.0%. That is as uncertain as the absorption near the edge.", "The shift exceeds the gap that it corrects, so the strength of the absorption near the edge is uncertain.", "In hindsight, the test on AgO probably shows no error of HSE06's.", "The remaining notes are on the crystal's structure and ground state.", "The crystal lies 44 meV per atom above another structure of this formula, one from the Materials Project in space group I4_1/a."]}, "run_times": {"this_property": ["HSE06 single point with band energies (28 atoms, 48 k-points, bands at 2 k-points): 33 s on 32 vCPUs (AMD EPYC).", "r²SCAN single point with independent-particle optics (28 atoms, 60 k-points, 30-point k-mesh for the optics, 244 bands, k·p interpolation between the k-points): 2.1 min on 4 vCPUs (AMD EPYC).", "r²SCAN single point with independent-particle optics (28 atoms, 60 k-points, 1 k-point for the optics, 56 empty bands): 35 s on 4 vCPUs (AMD EPYC).", "Together these used 28 vCPU-minutes."]}}